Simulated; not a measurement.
{"formula": "C16H26Cl2CoN2O2", "space_group": "P-1", "property": "magnetic ordering temperature, exchange couplings and magnons", "method": {"name": "r²SCAN+rVV10 fit to collinear orders' energies, with a classical Monte Carlo", "program": "The DFT code and UppASD 6.0.2", "known_error": "On insulators in our tests, it came within a quarter of the measured ordering temperature for 8 of 17, and was mostly too high."}, "notes": ["These values belong to the calculated collinear order, which may well not be the real one, and another order would have others.", "The couplings are from the energies of collinear orders, with the relaxed crystal held. 14 runs were made, in cells of up to 98 atoms. The k-meshes have 12 to 16 points.", "The model leaves out anisotropy, which can hold a collinear order against a small gain.", "The Curie–Weiss temperature is much rougher than an ordering temperature, and can have the wrong sign where couplings compete.", "A coupling's neighbours are the number of such pairs that an atom of its first site has, on average.", "With the same couplings, quantum spins S would have mean-field and Curie–Weiss temperatures (S + 1)/S times as large as these classical ones.", "The remaining notes are on the crystal's structure and ground state.", "Without a U, the gap in r²SCAN+rVV10 of a compound with moments on an open d shell can be several times too narrow.", "r²SCAN+rVV10 can choose the wrong magnetic order, or give one to a crystal that really has none."], "caution": "Some of these results are doubtful; see the notes after them.", "values": {"curie_temperature_K": null, "mean_field_temperature_K": null, "curie_weiss_temperature_K": -2.6, "model_keeps_the_order": false, "magnon_bandwidth_meV": null, "mean_spins_with_what_they_induce_μB": {"Co": 3.0}, "chief_couplings": [{"pair": "Co–Co", "distance_Å": 5.73, "neighbours": 2, "J_meV": -0.11}, {"pair": "Co–Co", "distance_Å": 6.69, "neighbours": 2, "J_meV": -0.23}]}, "structure": {"cell": {"a": 5.732, "b": 6.688, "c": 12.047, "alpha": 87.43, "beta": 82.89, "gamma": 72.53}, "sites": [["N", "2i", 0.2278, 0.7437, 0.0906], ["H", "2i", 0.0214, 0.7562, 0.5311], ["H", "2i", 0.1177, 0.3894, 0.7938], ["H", "2i", 0.0965, 0.7644, 0.7665], ["H", "2i", 0.2033, 0.6139, 0.0581], ["H", "2i", 0.2169, 0.385, 0.587], ["H", "2i", 0.3596, 0.8887, 0.4414], ["H", "2i", 0.3478, 0.5872, 0.825], ["H", "2i", 0.4037, 0.747, 0.0657], ["H", "2i", 0.3605, 0.2603, 0.3004], ["H", "2i", 0.3825, 0.9075, 0.6385], ["H", "2i", 0.4335, 0.8757, 0.8881], ["H", "2i", 0.4623, 0.8775, 0.2359], ["H", "2i", 0.4656, 0.6313, 0.6223], ["Co", "1a", 0, 0, 0], ["C", "2i", 0.0134, 0.3311, 0.741], ["C", "2i", 0.0658, 0.7513, 0.441], ["C", "2i", 0.068, 0.3273, 0.6255], ["C", "2i", 0.1779, 0.7426, 0.209], ["C", "2i", 0.2553, 0.826, 0.3905], ["C", "2i", 0.3128, 0.8212, 0.275], ["C", "2i", 0.2846, 0.7409, 0.7844], ["C", "2i", 0.4535, 0.7567, 0.6799], ["O", "2i", 0.2693, 0.9012, 0.8635], ["Cl", "2i", 0.2311, 0.237, 0.0441]], "relaxed_in": "r²SCAN+rVV10", "starting_structure": "a measured one from the Crystallography Open Database"}, "ground_state": {"method": "r²SCAN+rVV10", "program": "dft", "energy_above_hull_meV_per_atom": 126, "magnetic_order": "ferromagnetic", "kind_of_order_is_decided_in_this_method": false}, "notes_on_the_results": {"notes": ["They are fitted to E = −Σ J e·e over pairs of unit vectors, so a positive J favours parallel spins. There are 4 couplings, out to 12.0 Å, which take in those of longer bonds. Of the couplings, 2 are too small to tell from none, and taken as none. The fit misses the energies by 0.00 meV per spin, where those energies span 0.68 meV per spin. One of the orders lies 0.68 meV per spin below the calculated order.", "All of one atom's couplings add up to: Co −0.68 meV.", "Cooled in UppASD, the model ends in a spiral or canted state, 0.68 meV per spin below this order. In that state the Co–Co pairs at 5.73 Å that are parallel in this order have a mean cosine of −1.00, and the Co–Co pairs at 6.69 Å that are parallel in this order have a mean cosine of −1.00.", "In a classical Monte Carlo (UppASD) the cooled state orders at 1.1 K, against 2.6 K in mean field. Since that state isn't the collinear order that was calculated, neither of its temperatures is given as a value. In one direction its order has next to no stiffness, since its layers or chains are hardly coupled or since couplings cancel, and a lone layer or chain of such spins never quite orders. So the Monte Carlo's figure is only an estimate: the temperature at which the order spreads across the finite sample that was simulated, or across one of its layers. Whether and where the real crystal orders would depend on its anisotropy and on quantum fluctuations, which are left out.", "The remaining notes are on the crystal's structure and ground state.", "Its volume ends 5% smaller than in the measured structure from which it began. The calculation leaves out thermal and zero-point expansion.", "The magnetic order is undecided, since the lowest states are too close to rank with confidence.", "The gap depends on the order: in r²SCAN+rVV10 and on the same k-points, another state, with opposed spins and no net moment, has a gap that is 0.10 eV wider."]}, "run_times": {"this_property": ["r²SCAN+rVV10 single point, 14 runs (98 atoms, spin-polarised): from 15 s (12 k-points) to 34 s (16 k-points) on 16 vCPUs (AMD EPYC), summing to 5.2 min.", "UppASD, classical Heisenberg Monte Carlo temperature scan with the model's ground state (1 spin and 2 couplings per cell, supercells of some thousands of spins): 47 s on 16 vCPUs (AMD EPYC).", "Together these used 96 vCPU-minutes."]}}